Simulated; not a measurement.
{"series": "Permittivity and gap: perovskite CaTiO₃ with 1 Sc for Ti and 1 M for Ti in 8 formula units, in the lowest arrangement found, stress-free", "what_changes": "M", "about": "These values are gathered from the members' own records, and the series may have further members that aren't given here. A pair of members is compared in the methods that have both. The methods disagree on it if two put it in opposite orders, each by more than any stated margin, and it's otherwise too close to tell if one is within that margin. Signs are counted likewise. A percentage is null where the mean size is within the margin. Agreement between methods doesn't show that they're right.", "quantities": [{"quantity": "1000 over the mean static permittivity", "methods_and_checks": ["DFT in VASP at 0 K, in small ordered cells, from structures that the learned potential PET-MAD proposed. Each functional has its own relaxations. A ferroelectric cell's permittivity is that of one frozen domain. So a dopant or strain that makes it more polar can lower it here, and yet raise it at room temperature, by bringing the Curie point nearer. No such permittivity has a check against measurements. Of the checks against measurements that bear on such cells, r²SCAN+rVV10 passed 2 and missed 3, as the members' records say. It missed the check of changes with doping and alloying. A doped cell is one arrangement in one shape of cell, either of which can decide the sign of a change. Undoped CaTiO₃'s permittivity in r²SCAN+rVV10 is about 290 to 590 along its axes, against a measured 170 at room temperature (quoted by Železný and others)."], "members": [{"member": "Nb", "note": "As the cell repeats, its added Nb and Sc atoms form endless rows of sites under 4 Å apart. By formal charges, its ions' shifts give a polarisation in µC/cm² of 6.3 in r²SCAN+rVV10, 7 in PBEsol and 3.9 in the LDA. Its own record lists a doubt.", "r²SCAN+rVV10": 3.9, "PBEsol": 4.7, "LDA": 5.3}, {"member": "Ta", "note": "As the cell repeats, its added Ta and Sc atoms form endless rows of sites under 4 Å apart. By formal charges, its ions' shifts give a polarisation in µC/cm² of 7.3 in r²SCAN+rVV10, 8.6 in PBEsol and 4.2 in the LDA. Its own record lists a doubt.", "r²SCAN+rVV10": 7.8, "PBEsol": 8.5, "LDA": 6.4}], "agreement": {"margin": 0.3, "all methods": {"on_each_member's_sign": {"agree": 2, "disagree": 0}, "on_each_pair's_order": {"agree": 1, "disagree": 0}}, "PBEsol against r²SCAN+rVV10": {"on_each_member's_sign": {"agree": 2, "disagree": 0}, "on_each_pair's_order": {"agree": 1, "disagree": 0}, "mean_difference": 0.75, "mean_absolute_difference_as_percent_of_the_mean_size": 12.8, "mean_absolute_difference_in_changes_between_members_as_percent_of_their_mean_size": 2.6}, "LDA against r²SCAN+rVV10": {"on_each_member's_sign": {"agree": 2, "disagree": 0}, "on_each_pair's_order": {"agree": 1, "disagree": 0}, "mean_difference": 0.0, "mean_absolute_difference_as_percent_of_the_mean_size": 23.9, "mean_absolute_difference_in_changes_between_members_as_percent_of_their_mean_size": 71.8}}}, {"quantity": "the permittivity between fields of ±1 MV/cm along the most polarisable axis", "methods_and_checks": ["DFT in VASP at 0 K, in small ordered cells, from structures that the learned potential PET-MAD proposed. Each functional has its own relaxations. Of the checks against measurements that bear on such cells, r²SCAN+rVV10 passed none and missed 1, as the members' records say. A doped cell is one arrangement in one shape of cell, either of which can decide the sign of a change."], "members": [{"member": "Nb", "note": "As the cell repeats, its added Nb and Sc atoms form endless rows of sites under 4 Å apart. The field switches it in PBEsol. Its own record lists a doubt.", "r²SCAN+rVV10": 149.0, "PBEsol": 157.0, "LDA": 123.0}, {"member": "Ta", "note": "As the cell repeats, its added Ta and Sc atoms form endless rows of sites under 4 Å apart. The field switches it in PBEsol. Its own record lists a doubt.", "r²SCAN+rVV10": 130.0, "PBEsol": 137.0, "LDA": 112.0}], "agreement": {"margin": 3.7, "all methods": {"on_each_member's_sign": {"agree": 2, "disagree": 0}, "on_each_pair's_order": {"agree": 1, "disagree": 0}}, "PBEsol against r²SCAN+rVV10": {"on_each_member's_sign": {"agree": 2, "disagree": 0}, "on_each_pair's_order": {"agree": 1, "disagree": 0}, "mean_difference": 7.5, "mean_absolute_difference_as_percent_of_the_mean_size": 5.4, "mean_absolute_difference_in_changes_between_members_as_percent_of_their_mean_size": 5.3}, "LDA against r²SCAN+rVV10": {"on_each_member's_sign": {"agree": 2, "disagree": 0}, "on_each_pair's_order": {"agree": 1, "disagree": 0}, "mean_difference": -22.0, "mean_absolute_difference_as_percent_of_the_mean_size": 15.8, "mean_absolute_difference_in_changes_between_members_as_percent_of_their_mean_size": 42.1}}}, {"quantity": "the gap, in eV", "methods_and_checks": ["DFT in VASP at 0 K, in small ordered cells, from structures that the learned potential PET-MAD proposed. Each functional has its own relaxations, but for the hybrids and any G₀W₀, which are on the r²SCAN+rVV10 structures. Of the checks against measurements that bear on such cells, HSE06 passed 1 and missed none, as the members' records say. A doped cell is one arrangement in one shape of cell, either of which can decide the sign of a change."], "members": [{"member": "Nb", "note": "As the cell repeats, its added Nb and Sc atoms form endless rows of sites under 4 Å apart. Its own record lists a doubt.", "r²SCAN+rVV10": 2.69, "PBEsol": 2.31, "LDA": 2.23, "HSE06": 3.81, "dielectric-dependent hybrid": 3.83}, {"member": "Ta", "note": "As the cell repeats, its added Ta and Sc atoms form endless rows of sites under 4 Å apart. Its own record lists a doubt.", "r²SCAN+rVV10": 2.82, "PBEsol": 2.45, "LDA": 2.32, "HSE06": 3.97, "dielectric-dependent hybrid": 4.01}], "agreement": {"margin": 0.02, "all methods": {"on_each_member's_sign": {"agree": 2, "disagree": 0}, "on_each_pair's_order": {"agree": 1, "disagree": 0}}, "PBEsol against r²SCAN+rVV10": {"on_each_member's_sign": {"agree": 2, "disagree": 0}, "on_each_pair's_order": {"agree": 1, "disagree": 0}, "mean_difference": -0.375, "mean_absolute_difference_as_percent_of_the_mean_size": 13.6, "mean_absolute_difference_in_changes_between_members_as_percent_of_their_mean_size": 7.7}, "LDA against r²SCAN+rVV10": {"on_each_member's_sign": {"agree": 2, "disagree": 0}, "on_each_pair's_order": {"agree": 1, "disagree": 0}, "mean_difference": -0.48, "mean_absolute_difference_as_percent_of_the_mean_size": 17.4, "mean_absolute_difference_in_changes_between_members_as_percent_of_their_mean_size": 30.8}, "HSE06 against r²SCAN+rVV10": {"on_each_member's_sign": {"agree": 2, "disagree": 0}, "on_each_pair's_order": {"agree": 1, "disagree": 0}, "mean_difference": 1.14, "mean_absolute_difference_as_percent_of_the_mean_size": 41.2, "mean_absolute_difference_in_changes_between_members_as_percent_of_their_mean_size": 23.1}, "dielectric-dependent hybrid against r²SCAN+rVV10": {"on_each_member's_sign": {"agree": 2, "disagree": 0}, "on_each_pair's_order": {"agree": 1, "disagree": 0}, "mean_difference": 1.17, "mean_absolute_difference_as_percent_of_the_mean_size": 42.3, "mean_absolute_difference_in_changes_between_members_as_percent_of_their_mean_size": 38.5}}}]}